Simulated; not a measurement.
{"formula": "Ca4Mg4O(PO4)4F3", "space_group": "C2", "property": "magnetic ground state among collinear orders", "method": {"name": "r²SCAN", "program": "dft", "known_error": "On insulators without a U in our tests, it told rightly whether a magnet has a net moment or is an antiferromagnet in 124 of 135, missed measured ordered moments by 0.4 μB on average, and gave an order to 9 of 22 that really have none. Its competing phases and elements may have used one too. Put on one zero, their energies agreed within 0.13 meV per atom in nine of ten, but about one magnetic run in fifty ended in another state."}, "notes": ["The moments are spins alone, and a site's is that within a sphere whose radius is about 0.4 of its atom's shortest bond.", "A label such as O1 counts that element's sites, in the structure's order.", "Where the moments lie on non-metals, the gap in r²SCAN can be far narrower than a hybrid functional's."], "caution": "Some of these results are doubtful; see the notes after them.", "structure": {"cell": {"a": 12.967, "b": 8.759, "c": 6.495, "beta": 95.39}, "sites": [["Ca", "2a", 0, 0, 0], ["Ca", "2b", 0, 0.4961, 0.5], ["Ca", "4c", 0.2452, 0.3225, 0.2443], ["Mg", "4c", 0.1249, 0.1586, 0.6235], ["Mg", "4c", 0.1278, 0.6594, 0.1227], ["P", "2a", 0, 0.3388, 0], ["P", "2b", 0, 0.8383, 0.5], ["P", "4c", 0.2483, 0.4801, 0.7475], ["O", "2a", 0, 0.7456, 0], ["O", "4c", 0.0604, 0.4384, 0.1675], ["O", "4c", 0.0605, 0.9389, 0.6664], ["O", "4c", 0.0766, 0.7312, 0.4017], ["O", "4c", 0.0789, 0.2325, 0.9073], ["O", "4c", 0.1704, 0.0851, 0.3404], ["O", "4c", 0.1695, 0.5893, 0.8358], ["O", "4c", 0.1894, 0.3798, 0.5783], ["O", "4c", 0.1962, 0.8779, 0.0832], ["F", "2b", 0, 0.242, 0.5], ["F", "4c", 0.2489, 0.0756, 0.7506]], "relaxed_in": "r²SCAN", "starting_structure": "a calculated one from the Alexandria database"}, "values": {"magnetic_order": "ferromagnetic", "kind_of_order_is_decided_in_this_method": false, "net_moment_μB_per_formula_unit": 1.0, "magnetisation_T": 0.032, "site_moments_μB": {"O1": 0.74}, "list_of_orders": [{"order": "parallel spins", "energy_meV_per_magnetic_atom": 0}, {"order": "spins opposed in none of the O1–O1 pairs at 6.49 Å and half at 7.82 Å", "energy_meV_per_magnetic_atom": 0.0}, {"order": "spins opposed in none of the O1–O1 pairs at 6.49 Å and all at 7.82 Å", "energy_meV_per_magnetic_atom": 0.1}, {"order": "spins opposed in all of the O1–O1 pairs at 6.49 Å and none at 7.82 Å", "energy_meV_per_magnetic_atom": 0.2}]}, "ground_state": {"method": "r²SCAN", "program": "dft", "energy_above_hull_meV_per_atom": 38}, "notes_on_the_results": {"notes": ["By their coarse meshes of k-points, the list's energies can be several meV off.", "The lowest orders that were compared lie within 1 meV per magnetic atom of each other, so in this method the crystal would order only below about 10 K, if at all, unless other pairs of spins couple more strongly.", "The magnetic order is undecided, since the lowest states are too close to rank with confidence. One of them has opposed spins and no net moment, and the values are for another.", "This is the lowest state found from seven collinear starts. The list's distances and energies, per magnetic atom, are from rougher runs with fewer k-points, on the structure relaxed from parallel spins. With the full k-points, and relaxed only where that promised a gain, the best other state lies within 0.1 meV per magnetic atom of it. The list leaves out further states, from +0.2 up. The atoms that count as magnetic here are 6% of the O."]}}